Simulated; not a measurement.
{"formula": "MnRu5", "space_group": "P-62m", "property": "Mössbauer parameters", "of": {"nucleus": "99Ru"}, "method": {"name": "r²SCAN", "program": "dft", "known_error": "In our tests its isomer shifts missed 11 measured ones by 0.06 mm/s on average, of a range of 1.9."}, "notes": ["The parameters are for atoms at rest. Velocities are for the γ ray of 89.4 keV. The coupling is eQVzz, for the excited level's tabulated quadrupole moment Q of +231 mb (Stone, IAEA, INDC(NDS)-0833, 2021). A site's number counts its element's sites in the structure's order.", "The hyperfine field rests on the calculated magnetic order, leaves out its orbital and dipolar parts, which can be as large, and isn't given as a value. In our tests on two oxides, with parallel spins, it was 0.9 and 2.9 times the measured one.", "The isomer shift is against Ru metal, from the density at the nucleus by a straight line that is fitted to the measured shifts of 11 sites. Four of those are complex ions, which we calculated in salts of our own choice. We haven't compared this nucleus's calculated couplings with measured ones.", "The gradients are those of the magnetic state, whose order, uneven filling of the orbitals or slight distortion can give a site a gradient or an asymmetry that the structure's symmetry forbids.", "Where the asymmetry is near 1, the signs and Vzz's axis say little.", "A range runs over a site's atoms, which the magnetic state makes differ.", "The remaining notes are on the crystal's structure and ground state.", "A non-collinear magnetic order, of which none was calculated, may be lower.", "r²SCAN can give a metal moments that are too large, or that the real one lacks, and can choose the wrong order."], "caution": "The crystal's structure or ground state is in some doubt; see the notes after the results.", "structure": {"cell": {"a": 4.657, "c": 4.282}, "sites": [["Mn", "1a", 0, 0, 0], ["Ru", "2c", "1/3", "2/3", 0], ["Ru", "3g", 0.3329, 0, 0.5]], "relaxed_in": "r²SCAN", "starting_structure": "a calculated one from the Alexandria database"}, "values": {"sites": {"Ru1": {"isomer_shift_mm_per_s": 0.04, "quadrupole_coupling_mm_per_s": -0.27, "Vzz_1e21_V_per_m2": -3.43, "asymmetry": 0.19, "Vzz_axis": "along c", "contact_hyperfine_field_T": null}, "Ru2": {"isomer_shift_mm_per_s": 0.04, "quadrupole_coupling_mm_per_s": {"from": -0.09, "to": 0.11}, "Vzz_1e21_V_per_m2": {"from": -1.21, "to": 1.38}, "asymmetry": {"from": 0.59, "to": 0.81}, "contact_hyperfine_field_T": null}}, "mean_isomer_shift_mm_per_s": 0.04}, "ground_state": {"method": "r²SCAN", "program": "dft", "energy_above_hull_meV_per_atom": 46, "magnetic_order": "antiferromagnetic"}, "notes_on_the_results": {"notes": ["At Ru1 the calculation gives a contact hyperfine field of size 3.4 T.", "At Ru2, a coarser mesh of k-points changes the quadrupole coupling by 0.01 mm/s.", "At Ru2 the calculation gives a contact hyperfine field of size 1.9 to 3.8 T.", "By Löwdin's projections, Ru1's d orbitals hold 7.23 electrons, and dxy + dx²−y² − (dxz + dyz)/2 − dz² is +0.04, with z along the axis of Vzz; Ru2's d orbitals hold 7.23 electrons, and dxy + dx²−y² − (dxz + dyz)/2 − dz² is +0.03, with z along the axis of Vzz. These counts move charge from anions to cations, so they compare only between sites with like neighbours, and to about 0.03 electron. A positive imbalance makes Vzz more positive, but uneven p orbitals, which aren't counted, often outweigh it.", "The remaining notes are on the crystal's structure and ground state.", "In its magnetic order, a distortion shifts atoms by up to 0.01 Å, which is averaged out in the structure that is given."]}, "run_times": {"this_property": ["r²SCAN single point with electric field gradients, 2 runs (12 atoms, spin-polarised): 45 s (540 k-points) and 86 s (1,188 k-points) on 16 vCPUs (AMD EPYC).", "r²SCAN single point (12 atoms, 540 k-points, spin-polarised): 64 s on 16 vCPUs (AMD EPYC).", "Together these used 52 vCPU-minutes."]}}